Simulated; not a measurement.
{"formula": "Nb0.5Tb0.5B2", "space_group": "P6/mmm", "property": "random alloy", "of": {"alloy": "Nb1-xTbxB2", "x": 0.5}, "method": {"name": "r²SCAN on a special quasirandom cell of 60 atoms, at 0 K and without the entropy of mixing", "program": "Our DFT code, and icet 4.0 for the arrangement", "known_error": "We have no test on such alloys, and in our tests on eight alloys of two metals, the mixing energy missed the measured or fitted one by 17 meV per atom on average, and by 48 in Cu–Au."}, "notes": ["Holding 4f in the core leaves false steps in volume: in our tests on insulators it was about 2% too large with Pr or Nd and 1 to 2% too small with Dy to Tm, against about 0.5% too large with La, Y or Lu. So the end members' difference in size, and the mixing energy that comes from it, can be far off where that difference is small.", "The distances are means over each shared site's 12 nearest atoms.", "Tb is calculated as trivalent, with its 4f electrons held in the core, so their moment and levels are left out. Its PAW file is pslibrary's, regenerated with an added f projector that was set by agreement with VASP.", "Holding 4f in the core leaves false steps in formation energy from one lanthanide to the next. Gd's and Lu's, with 4f in the valence, are 0.15 and 0.2 too weak on that scale. The steps are smaller in alloys. A frozen 4f shell overstates the lanthanides' contraction."], "caution": "Some of these results are doubtful; see the notes after them.", "values": {"mixing_energy_meV_per_atom": -40.9, "interaction_parameter_eV_per_shared_site": -0.491, "formation_energy_eV_per_atom": -0.725, "density_g_per_cm3": 7.76, "volume_Å3_per_atom": 10.53, "volume_above_vegards_law_percent": -1.6, "mean_nearest_neighbour_distances_Å": {"Nb–B": 2.55, "Tb–B": 2.6}}, "structure": {"cell": {"a": 3.174, "c": 3.62}, "sites": [[{"Nb": 0.5, "Tb": 0.5}, "1a", 0, 0, 0], ["B", "2d", "1/3", "2/3", 0.5]], "relaxed_in": "r²SCAN", "starting_structure": "one between the relaxed NbB2 and TbB2, both begun in the structure of NbB2, which is a calculated one from the Materials Project"}, "ground_state": {"method": "r²SCAN", "program": "our DFT code", "energy_above_hull_meV_per_atom": 76}, "notes_on_the_results": {"notes": ["Among measured and predicted phases the hull is of TbNbB4 (P6/mmm), and lies 117 meV per atom below the end members in this structure, from which the mixing energy is taken.", "The mixing energy takes the end members on their usual meshes, and would be −40.9 meV per atom with them on the cell's own k-points. In our tests on small cells of metals, the k-points left errors of up to 4 meV per atom in the mixing energy.", "Neither end member was found to have moments outside the 4f shells of Tb, which are held in the core, and the cell was calculated without spin.", "The structure is the supercell's average, in NbB2's symmetry, and the atoms lie up to 0.12 Å from its sites. A learned potential took the relaxation's first steps, and DFT finished it.", "The formation energy is relative to bcc Nb, hcp Tb (taken without spin, though weak 5d moments would lower that metal by about 20 meV per atom in r²SCAN with 4f frozen) and α-rhombohedral B.", "The crystal lies 76 meV per atom above another structure of this formula, one from OQMD in space group P6/mmm. That structure has a formation energy of −0.802 eV per atom and 10.5 Å³ per atom, and is listed with 6 atoms in its primitive cell. On its own mesh of k-points, that structure's gap is zero in r²SCAN."]}, "run_times": {"this_property": ["Our DFT code, r²SCAN single point, 5 runs (3 atoms): from 2 s (11×11×11 k-mesh, light settings) to 18 s (3,000 k-points) on 4 vCPUs (AMD EPYC), summing to 30 s.", "Our DFT code, r²SCAN relaxation, 2 runs (3 atoms, 6 steps): 4 s (1,584 k-points) and 8 s (8,820 k-points) on 4 vCPUs (AMD EPYC).", "Our DFT code, r²SCAN single point with band energies (3 atoms, 2,028 k-points, bands at 540 k-points): 6 s on 4 vCPUs (AMD EPYC).", "The learned potential PET-OMat, first guess at the structure, which DFT may not use (3 atoms): 10 s on 4 vCPUs (AMD EPYC).", "Our DFT code, r²SCAN single point, 6 runs (3 atoms): from 4 s (1,089 k-points, spin-polarised, light settings) to 26 s (3,000 k-points) on 4 vCPUs, summing to 51 s.", "Our DFT code, r²SCAN single point (60 atoms, 150 k-points): 1.7 min on 16 vCPUs (AMD EPYC).", "Our DFT code, r²SCAN relaxation, 4 runs (3 atoms): from 6 s (448 k-points, 2 steps) to 14 s (6,800 k-points, 6 steps) on 4 vCPUs, summing to 35 s.", "Our DFT code, r²SCAN relaxation (60 atoms, 4×4×4 k-mesh, 5 steps): 82 s on 16 vCPUs (AMD EPYC).", "Our DFT code, r²SCAN single point with band energies (3 atoms, 1,440 k-points, bands at 414 k-points): 7 s on 4 vCPUs (AMD EPYC).", "The learned potential PET-OMat, relaxations of the shaken end members, with the choice of their supercell (60 atoms): 26 s on 4 vCPUs (AMD EPYC).", "icet and the learned potential PET-OMat, search for a special quasirandom structure, and its relaxation to start DFT from (60 atoms): 98 s on 4 vCPUs (AMD EPYC).", "Together these used 67 vCPU-minutes.", "Its runs, timed or not, include those on its pure end members."]}}